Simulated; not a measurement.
{"formula": "MnCrAsO6", "space_group": "P4_2nm", "property": "Bader charges", "method": {"name": "r²SCAN+U (U = 1.7 eV on Mn and 1 eV on Cr), with Bader's analysis of the density", "program": "our DFT code", "known_error": "In our tests on over 100 crystals, our DFT code's and VASP's mean charges of an element differed by 0.01 e in the median, and by about 0.3 e at most, in perchlorates, where our DFT code's match a calculation with all the electrons."}, "notes": ["A Bader charge is not an oxidation state: in a salt it's usually smaller, and in an alloy it also counts how the atoms share the space.", "Our own script averages the atoms' charges, and gives any maximum of the density on a bond between two like atoms of a non-metal or metalloid to those atoms.", "The remaining notes are on the crystal's structure and ground state.", "In our tests on oxides, the gap in r²SCAN with a U missed measured ones by 0.5 eV on average, and was about as often too wide as too narrow.", "r²SCAN+U can choose the wrong magnetic order, or give one to a crystal that really has none."], "structure": {"cell": {"a": 4.422, "c": 8.652}, "sites": [["Mn", "2a", 0, 0, 0], ["Cr", "2a", 0, 0, 0.3294], ["As", "2a", 0, 0, 0.6639], ["O", "4c", 0.1861, 0.1861, 0.8267], ["O", "4c", 0.1942, 0.1942, 0.5061], ["O", "4c", 0.2041, 0.2041, 0.1601]], "relaxed_in": "r²SCAN+U (U = 1.7 eV on Mn and 1 eV on Cr)", "starting_structure": "a calculated one from the Alexandria database"}, "values": {"mean_charges_e": {"Mn": 2.06, "Cr": 1.94, "As": 2.91, "O": -1.15}, "mean_basin_volumes_Å3": {"Mn": 6.7, "Cr": 7.4, "As": 5.9, "O": 10.8}}, "ground_state": {"method": "r²SCAN+U", "program": "our DFT code", "energy_above_hull_meV_per_atom": 1, "magnetic_order": "ferrimagnetic"}, "run_times": {"this_property": ["Our DFT code, r²SCAN+U single point with Bader charges (18 atoms, 294 k-points, spin-polarised): 29 s on 16 vCPUs (AMD EPYC)."]}}